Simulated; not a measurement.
{"series": "Sc through openings in monolayer 1T-PtS₂", "what_changes": "the opening", "about": "These values are gathered from the members' own records, and the series may have further members that aren't given here. A pair of members is compared in the methods that have both. The methods disagree on it if two put it in opposite orders, each by more than any stated margin, and it's otherwise too close to tell if one is within that margin. Signs are counted likewise. A percentage is null where the mean size is within the margin. Agreement between methods doesn't show that they're right.", "quantities": [{"quantity": "the barrier for one neutral atom to pass through, from where it lands on the upper face (0 where it falls into the opening; a low one can hide a deep trap, as it leaves out the energy to get away), in eV", "methods_and_checks": ["Plane-wave PAW DFT in our DFT code, on a neutral, free-standing sheet. r²SCAN+rVV10 (in TaS₂ and NbS₂, rev-vdW-DF2) relaxed the minima and paths, which the learned potential PET-MAD-S 1.6 proposed, and the other functionals are single points at its structures. The barriers are unchecked, as we found no measured one for a metal's passage through a known opening. Against related measurements, mostly on supported sheets or bulk crystals, r²SCAN+rVV10 missed two of our marks. Taking a top under the free atom's energy plus 0.3 eV as passable, it gave 4 of 5 reported outcomes (3 of them inferred with DFT's help), but not the only one that was blocked, Au at bilayer silica. For K on graphene it gave a binding 46% (0.46 eV) stronger, and a height just over 7% lower, than those on graphite, against marks of 25% and 7%. It met our marks on 6 bond lengths in graphene's holes (1.2% off on average; 4 are EXAFS fits of N-doped carbon powders) and on adatoms' sites and magnetism (5 of 6 right, but not Co's site). The search can miss a lower path or minimum. A second one, with other random starts and twice the effort, moved 5 of 58 random cases' barriers by over 0.1 eV: one down by 0.4 eV (53%), and four up by 8 to 14%. Another learned potential led DFT to a barrier over 0.1 eV lower in 2 of 27 (by 4 to 5%), and to such a deeper minimum in 1 of 28 (by 7% of its binding). Cells about twice as large moved 10 barriers by 0.05 eV on average (1.5% of their mean, but 45% of the smallest), and their binding energies by up to 7%, though the cases that depend most on the k-mesh weren't among them. In 4 cases VASP, on the same structures, differed by up to 0.02 eV in the barrier (at most 8%) and up to 0.13 eV in the binding energy (29% of that one)."], "members": [{"member": "no defect", "note": "A trap lies on the path, out of which the atom has to climb about 2.1 eV in r²SCAN+rVV10, more than the barrier from above.", "r²SCAN+rVV10": 0.69, "HSE06+rVV10": 0.9, "rev-vdW-DF2": 0.56, "RPBE": 0.55}, {"member": "one S vacancy in the upper face", "note": "From below the atom can stop at a height of -1.7 Å, but a way that never rises more than 0.1 eV above that leads on to a minimum that is 0.16 eV lower, in r²SCAN+rVV10 on the coarser k-mesh. So that minimum is taken as the landing. On the way from below the atom meets a trap, out of which it has to climb about 2.2 eV in r²SCAN+rVV10, more than the barrier from that side.", "r²SCAN+rVV10": 1.66, "HSE06+rVV10": 1.68, "rev-vdW-DF2": 1.56, "RPBE": 1.58}, {"member": "two S vacancies, one in each face and as close as they can be", "note": "From above the atom can stop at a height of 1.3 Å, but a way that never rises more than 0.1 eV above that leads on to a minimum that is 0.17 eV lower, in r²SCAN+rVV10 on the coarser k-mesh. So that minimum is taken as the landing. A trap lies on the path, out of which the atom has to climb about 1.3 eV in r²SCAN+rVV10, more than the barrier from above. In r²SCAN+rVV10 the opening holds the atom 2.3 eV more tightly than the perfect sheet does, so getting away costs more than passing. The finer k-mesh moved r²SCAN+rVV10's barrier from 0.54 to 0.47 eV, so it probably depends on the cell's size too. ", "r²SCAN+rVV10": 0.47, "HSE06+rVV10": 0.24, "rev-vdW-DF2": 0.69, "RPBE": 0.88}], "agreement": {"margin": 0.1, "all methods": {"on_each_member's_sign": {"agree": 3, "disagree": 0}, "on_each_pair's_order": {"agree": 2, "disagree": 1}}, "HSE06+rVV10 against r²SCAN+rVV10": {"on_each_member's_sign": {"agree": 3, "disagree": 0}, "on_each_pair's_order": {"agree": 3, "disagree": 0}, "mean_difference": 0.0, "mean_absolute_difference_as_percent_of_the_mean_size": 16.3, "mean_absolute_difference_in_changes_between_members_as_percent_of_their_mean_size": 37.0}, "rev-vdW-DF2 against r²SCAN+rVV10": {"on_each_member's_sign": {"agree": 3, "disagree": 0}, "on_each_pair's_order": {"agree": 2, "disagree": 1}, "mean_difference": -0.00333, "mean_absolute_difference_as_percent_of_the_mean_size": 16.0, "mean_absolute_difference_in_changes_between_members_as_percent_of_their_mean_size": 29.4}, "RPBE against r²SCAN+rVV10": {"on_each_member's_sign": {"agree": 3, "disagree": 0}, "on_each_pair's_order": {"agree": 2, "disagree": 1}, "mean_difference": 0.0633, "mean_absolute_difference_as_percent_of_the_mean_size": 22.3, "mean_absolute_difference_in_changes_between_members_as_percent_of_their_mean_size": 46.2}}}, {"quantity": "the atom's binding energy in the deepest minimum that was found at the opening with the sheet's atoms in their places, from the free atom (positive where it binds), in eV", "methods_and_checks": ["Plane-wave PAW DFT in our DFT code, on a neutral, free-standing sheet. r²SCAN+rVV10 (in TaS₂ and NbS₂, rev-vdW-DF2) relaxed the minima and paths, which the learned potential PET-MAD-S 1.6 proposed, and the other functionals are single points at its structures. The barriers are unchecked, as we found no measured one for a metal's passage through a known opening. Against related measurements, mostly on supported sheets or bulk crystals, r²SCAN+rVV10 missed two of our marks. Taking a top under the free atom's energy plus 0.3 eV as passable, it gave 4 of 5 reported outcomes (3 of them inferred with DFT's help), but not the only one that was blocked, Au at bilayer silica. For K on graphene it gave a binding 46% (0.46 eV) stronger, and a height just over 7% lower, than those on graphite, against marks of 25% and 7%. It met our marks on 6 bond lengths in graphene's holes (1.2% off on average; 4 are EXAFS fits of N-doped carbon powders) and on adatoms' sites and magnetism (5 of 6 right, but not Co's site). The search can miss a lower path or minimum. A second one, with other random starts and twice the effort, moved 5 of 58 random cases' barriers by over 0.1 eV: one down by 0.4 eV (53%), and four up by 8 to 14%. Another learned potential led DFT to a barrier over 0.1 eV lower in 2 of 27 (by 4 to 5%), and to such a deeper minimum in 1 of 28 (by 7% of its binding). Cells about twice as large moved 10 barriers by 0.05 eV on average (1.5% of their mean, but 45% of the smallest), and their binding energies by up to 7%, though the cases that depend most on the k-mesh weren't among them. In 4 cases VASP, on the same structures, differed by up to 0.02 eV in the barrier (at most 8%) and up to 0.13 eV in the binding energy (29% of that one)."], "members": [{"member": "no defect", "note": "In its deepest minimum the guest has taken the site of one Pt, which it has pushed 1.7 Å away. That minimum still counts, as that atom keeps at least half of its bonds.", "r²SCAN+rVV10": 6.11, "HSE06+rVV10": 5.77, "rev-vdW-DF2": 5.88, "RPBE": 5.35}, {"member": "one S vacancy in the upper face", "note": "In r²SCAN+rVV10 a minimum with an atom of the sheet out of its place lies 0.3 eV deeper. In its deepest minimum the guest has taken the site of one Pt, which it has pushed 1.7 Å away. That minimum still counts, as that atom keeps at least half of its bonds.", "r²SCAN+rVV10": 6.27, "HSE06+rVV10": 5.96, "rev-vdW-DF2": 6.0, "RPBE": 5.41}, {"member": "two S vacancies, one in each face and as close as they can be", "note": "In r²SCAN+rVV10 a minimum with an atom of the sheet out of its place lies 0.7 eV deeper. The finer k-mesh moved r²SCAN+rVV10's barrier from 0.54 to 0.47 eV, so it probably depends on the cell's size too. ", "r²SCAN+rVV10": 6.91, "HSE06+rVV10": 6.62, "rev-vdW-DF2": 6.61, "RPBE": 5.96}], "agreement": {"margin": 0.1, "all methods": {"on_each_member's_sign": {"agree": 3, "disagree": 0}, "on_each_pair's_order": {"agree": 2, "disagree": 0, "too_close_to_tell": 1}}, "HSE06+rVV10 against r²SCAN+rVV10": {"on_each_member's_sign": {"agree": 3, "disagree": 0}, "on_each_pair's_order": {"agree": 3, "disagree": 0}, "mean_difference": -0.313, "mean_absolute_difference_as_percent_of_the_mean_size": 4.9, "mean_absolute_difference_in_changes_between_members_as_percent_of_their_mean_size": 6.3}, "rev-vdW-DF2 against r²SCAN+rVV10": {"on_each_member's_sign": {"agree": 3, "disagree": 0}, "on_each_pair's_order": {"agree": 3, "disagree": 0}, "mean_difference": -0.267, "mean_absolute_difference_as_percent_of_the_mean_size": 4.1, "mean_absolute_difference_in_changes_between_members_as_percent_of_their_mean_size": 8.7}, "RPBE against r²SCAN+rVV10": {"on_each_member's_sign": {"agree": 3, "disagree": 0}, "on_each_pair's_order": {"agree": 2, "disagree": 0, "too_close_to_tell": 1}, "mean_difference": -0.857, "mean_absolute_difference_as_percent_of_the_mean_size": 13.3, "mean_absolute_difference_in_changes_between_members_as_percent_of_their_mean_size": 23.7}}}]}